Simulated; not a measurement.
{"formula": "Y4SiTe2Se", "space_group": "P2/m", "property": "plasma frequency and Fermi velocity", "method": {"name": "r²SCAN+rVV10", "program": "The DFT code and BoltzTraP2 26.3.1", "known_error": "In our tests on 28 metals, its plasma frequencies missed the measured ones by 13% in the median and were mostly too high, most of all in the magnets Fe and FeSn, at 1.7 and 2.6 times the measured."}, "notes": ["BoltzTraP2 interpolated the bands from 2005 irreducible k-points. The sums over the Fermi surface are at 300 K, without spin–orbit coupling. The plasma frequency is Drude's, unscreened. All electrons are taken to have one mean free path λ, which isn't calculated. Correlations that make electrons heavier are left out."], "structure": {"cell": {"a": 7.254, "b": 4.186, "c": 7.441, "beta": 108.98}, "sites": [["Y", "2m", 0.2493, 0, 0.7802], ["Y", "2n", 0.2308, 0.5, 0.2183], ["Si", "1a", 0, 0, 0], ["Te", "1f", 0, 0.5, 0.5], ["Te", "1g", 0.5, 0, 0.5], ["Se", "1e", 0.5, 0.5, 0]], "relaxed_in": "r²SCAN+rVV10", "starting_structure": "a calculated one from the Alexandria database"}, "values": {"plasma_frequency_eV": 3.51, "rms_fermi_velocity_1e5_m_per_s": 5.81, "resistivity_times_mean_free_path_1e-16_ohm_m2": 24.2, "lowest_plasma_frequency_eV": 2.83, "highest_plasma_frequency_eV": 3.88, "resistivity_times_mean_free_path_along_best_axis_1e-16_ohm_m2": 20.3, "resistivity_times_mean_free_path_along_worst_axis_1e-16_ohm_m2": 36.1}, "ground_state": {"method": "r²SCAN+rVV10", "program": "dft", "energy_above_hull_meV_per_atom": 0, "magnetic_order": "none"}, "notes_on_the_results": {"notes": ["The plasma frequency is 3.88 eV at 2° from a, 3.74 along b and 2.83 at 2° from the normal to the ab plane, with a root mean square of 3.51. On their own k-mesh, these sums have 0.37 states per eV and atom at the Fermi level.", "The resistivity times λ is 20.3 × 10⁻¹⁶ Ω m² along a, 21.2 along b and 36.1 normal to the ab plane, with a harmonic mean of 24.2."]}, "run_times": {"this_property": ["r²SCAN+rVV10 single point with band energies, 7 runs (8 atoms, 240 k-points): from 9 s (bands at 104 k-points) to 38 s (bands at 2,005 k-points) on 16 vCPUs (AMD EPYC), summing to 2.0 min.", "BoltzTraP2, band interpolation and Boltzmann transport, 4 runs (8 atoms, 4 bands): from 3 s (104 irreducible k-points) to 16 s (2,005 irreducible k-points) on 4 vCPUs (Intel Xeon), summing to 26 s.", "Together these used 34 vCPU-minutes."]}}